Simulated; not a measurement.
{"formula": "LiMgGa4", "space_group": "P-6m2", "property": "Bader charges", "method": {"name": "r²SCAN, with Bader's analysis of the density", "program": "our DFT code", "known_error": "In our tests on over 100 crystals, our DFT code's and VASP's mean charges of an element differed by 0.01 e in the median, and by about 0.3 e at most, in perchlorates, where our DFT code's match a calculation with all the electrons."}, "notes": ["Sites are numbered by element in the order of the structure's list, and are given only where an element's atoms differ by 0.05 e or more.", "A Bader charge is not an oxidation state: in a salt it's usually smaller, and in an alloy it also counts how the atoms share the space.", "Our own script averages the atoms' charges, and gives any maximum of the density on a bond between two like atoms of a non-metal or metalloid to those atoms.", "Electrons between the atoms, as in an electride, count as an atom's unless the density has a maximum there."], "values": {"mean_charges_e": {"Li": 0.88, "Mg": 1.59, "Ga": -0.62}, "charges_of_unlike_sites_e": {"Ga1": -0.45, "Ga2": -0.79}, "mean_basin_volumes_Å3": {"Li": 3.8, "Mg": 6.7, "Ga": 24.0}}, "structure": {"cell": {"a": 4.226, "c": 6.885}, "sites": [["Li", "1a", 0, 0, 0], ["Mg", "1b", 0, 0, 0.5], ["Ga", "2h", "1/3", "2/3", 0.1897], ["Ga", "2i", "2/3", "1/3", 0.2981]], "relaxed_in": "r²SCAN", "starting_structure": "a calculated one from the Alexandria database"}, "ground_state": {"method": "r²SCAN", "program": "our DFT code", "energy_above_hull_meV_per_atom": 0, "magnetic_order": "none"}, "run_times": {"this_property": ["Our DFT code, r²SCAN single point with Bader charges (6 atoms, 1,008 k-points): 25 s on 4 vCPUs (Intel Xeon)."]}}